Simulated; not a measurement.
{"formula": "CaZnOSe", "space_group": "P6_3mc", "property": "electric field gradients and quadrupole couplings", "method": {"name": "r²SCAN", "program": "dft", "known_error": "In our tests on 74 crystals, 83 quadrupole couplings of various elements lay typically 10% from the measured ones, and within 25% four times in five, though small ones can be far off."}, "notes": ["The gradients are for atoms at rest. Vzz is the tensor's principal value of largest size. A coupling is the size of eQVzz/h, for the isotope's tabulated quadrupole moment Q (Stone, IAEA, INDC(NDS)-0833, 2021).", "The remaining notes are on the crystal's structure and ground state.", "The gap in r²SCAN is typically 20 to 30% too narrow, by our tests."], "values": {"sites": {"Ca": {"Vzz_1e21_V_per_m2": 5.12, "asymmetry": 0.0, "isotope": "43Ca", "quadrupole_coupling_size_MHz": 5.05, "highest_NQR_line_MHz": 1.08}, "Zn": {"Vzz_1e21_V_per_m2": -6.42, "asymmetry": 0.0, "Vzz_axis": "along c (towards a neighbouring O)", "isotope": "67Zn", "quadrupole_coupling_size_MHz": 18.9, "highest_NQR_line_MHz": 5.68}, "O": {"Vzz_1e21_V_per_m2": 4.81, "asymmetry": 0.0, "isotope": "17O", "quadrupole_coupling_size_MHz": 2.98, "highest_NQR_line_MHz": 0.893}, "Se": {"Vzz_1e21_V_per_m2": -3.32, "asymmetry": 0.0}}}, "structure": {"cell": {"a": 3.862, "c": 11.58}, "sites": [["Ca", "2b", "1/3", "2/3", 0], ["Zn", "2a", 0, 0, 0.2161], ["O", "2a", 0, 0, 0.0522], ["Se", "2b", "1/3", "2/3", 0.3035]], "relaxed_in": "r²SCAN", "starting_structure": "a calculated one, made by putting other elements into a structure from the Materials Project or the Crystallography Open Database and relaxing it with the learned potential PET-OMat"}, "ground_state": {"method": "r²SCAN", "program": "dft", "energy_above_hull_meV_per_atom": 24, "magnetic_order": "none"}, "run_times": {"this_property": ["r²SCAN single point with electric field gradients (8 atoms, 400 k-points): 17 s on 4 vCPUs (AMD EPYC)."]}}